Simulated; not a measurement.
{"property": "XPS core-level shifts at a defect", "host": "hexagonal La₂O₃", "formula": "La2O3", "space_group": "P-3m1", "defect": "Al on a site of La next to a vacancy of La", "symbol": "Al_La–v_La(-3)", "charge": -3, "series": ["Core-level shifts of Al in hexagonal La₂O₃", "Core-level shifts of the host's atoms around a guest on a site of La next to a vacancy of La in hexagonal La₂O₃"], "method": "Every value is calculated by DFT, and not measured, in the plane-wave PAW program VASP 6.6.1. The cell has 120 sites, on a lattice from r²SCAN in our DFT code, with one mean-value k-point, a cutoff of 410 eV and the PAW files Al_GW, La and O. The start is the lowest state of this charge in an earlier search of many sites, shapes and spins, in r²SCAN and HSE06. Its relaxation is in the meta-GGA r²SCAN, as a closed shell. That state's bonds, charges and core levels are used to choose at most three atoms, within 5.5 Å of the defect. On that structure, r²SCAN, the screened hybrid HSE06 and the GGA PBEsol give each one's binding energy as the difference of two total energies (ΔSCF), without and with a whole core hole. Its electron leaves the cell, the valence electrons relax, and the atoms and the other core electrons are held. The hole has no spin, and there is no spin–orbit coupling. Such an energy holds a constant of the PAW file, so only its shift is given, from a reference in the same supercell. Our own code aligns each cell with the perfect one by its far atoms' core levels, and takes out the potential of a charged defect's images, as Kumagai and Oba's point charges (Phys. Rev. B 89, 195205) in the crystal's calculated static permittivity. Bader charges are from critic2, with the smooth valence density summed in the whole density's basins, so they can differ from all-electron ones. The warm-ups start from neutral atoms' density, which in a charged cell draws a harmless warning from VASP's mixer (BRMIX).", "definitions": "A positive shift is to a higher binding energy. It's that between two peaks of one sample, with one Fermi level, in the limit of few defects. A defect that moves the Fermi level also moves all the peaks together, which isn't counted. A charged defect's own potential is counted, with no screening by free carriers or by a nearby defect of the other sign. The initial-state part is from the Kohn–Sham core level in the ground state, and the screening part is the rest, which is negative where the electrons screen the hole better than at the reference. The final state is the one that an SCF with a closed shell reached, and there are no satellites, widths or intensities. Few atoms lie beside a dilute defect, so a shift doesn't show that its peak could be seen. A small v is a vacancy.", "lab_check": "This method missed its lab check, whose mark was a mean miss of 25%. On 36 shifts of a host's atom with one or two known bonds changed, r²SCAN's mean miss was 0.63 eV, or 56% of the measured shifts' mean size (59% in HSE06 and 52% in PBEsol). Of the 34 that were measured at 0.3 eV or more, it gave 33 the right sign and 1 almost no shift, but it gave the smaller shift of Si–H in silicon the wrong sign. All are lines of O, C, Si, Ge or As, so no metal's line was checked, and none was measured at a lone defect in a bulk crystal. They are of the same bond at a surface, at an interface or in a film, where its strain, screening and charge differ. Our shift was too large in 13 of the 14 where our defect was charged (mostly O–H), and too small in 15 of the 22 where it was neutral. On 6 shifts between two forms of a guest, mostly in heavily doped or implanted samples, r²SCAN's mean miss was 2.55 eV (89%), with every sign right. Most of that miss is from two shifts in SiO₂ between forms of opposite charge, which it made about 2.5 times too large.", "known_error": "In our tests in r²SCAN, a cell about twice as large moved 35 shifts at 16 charged defects by a mean 0.02 eV (1.5% of their mean size) and at most 0.08, and 12 shifts at 6 neutral ones by a mean 0.04 eV (6%) and at most 0.15, at a deep defect in silicon. A cutoff of 600 eV with harder PAW files for the light elements moved 20 shifts by a mean 0.01 eV (0.7%). Like atoms' core levels in the perfect cells differ by up to 0.04 eV, and mostly by under 0.01, so a shift of under 0.1 eV means little. Searching 61 defects again, with three times the random moves, found a lower state at 7 of their 183 stable charges (4%).", "notes": ["In our tests on a few gas molecules, the frozen core of this PAW file for Al put two Al 2p shifts a mean 0.15 eV (12%) off all-electron ΔSCF's in PySCF."], "lines": [{"line": "Al 2p", "atom": "Al1", "which": "the defect's own Al", "neighbours_in_r²SCAN": "4 O at 1.78 to 1.83 Å", "Bader_charge_in_r²SCAN_e": 2.45, "against": "the line of Al_La(0) in the same crystal", "shift_eV": {"r²SCAN": -0.46, "HSE06": -0.48, "PBEsol": -0.44}, "agreement_between_methods": "The three methods agree on the sign. They span 0.04 eV, or 9% of their mean size.", "parts_in_r²SCAN_eV": {"initial_state": -0.46, "screening": 0.0}, "alignment_and_images_included_in_r²SCAN_eV": -0.47, "reference_sites_in_r²SCAN": [{"neighbours": "4 O at 1.79 to 1.82 Å", "Bader_charge_e": 2.45}]}, {"line": "O 1s", "atom": "O2", "which": "the O whose bonds the defect changes most, or one of several such, which is on or near a site of its own, 1.8 Å from the nearest part of the defect", "neighbours_in_r²SCAN": "1 Al at 1.78 Å and 3 La at 2.45 to 3.06 Å", "Bader_charge_in_r²SCAN_e": -1.52, "against": "the line of O on the same kind of site in the perfect crystal", "shift_eV": {"r²SCAN": -0.14, "HSE06": -0.16, "PBEsol": -0.19}, "shift_from_the_mean_line_of_all_its_sites_eV": {"r²SCAN": 0.0, "HSE06": -0.03, "PBEsol": -0.06}, "agreement_between_methods": "The three methods agree on the sign. They span 0.05 eV, or 31% of their mean size.", "parts_in_r²SCAN_eV": {"initial_state": -0.51, "screening": 0.37}, "alignment_and_images_included_in_r²SCAN_eV": -0.62, "reference_sites_in_r²SCAN": [{"share": 0.33, "neighbours": "6 La at 2.73 Å", "Bader_charge_e": -1.44, "shift_from_the_mean_eV": -0.26}, {"is_this_atom's": true, "share": 0.67, "neighbours": "4 La at 2.37 to 2.45 Å", "Bader_charge_e": -1.36, "shift_from_the_mean_eV": 0.13}]}, {"line": "O 1s", "atom": "O3", "which": "of the O at and around the defect, the one with the largest initial-state shift, which is on or near a site of its own, 1.8 Å from the nearest part of the defect", "neighbours_in_r²SCAN": "1 Al at 1.79 Å and 2 La at 2.30 Å", "Bader_charge_in_r²SCAN_e": -1.47, "against": "the line of O on the same kind of site in the perfect crystal", "shift_eV": {"r²SCAN": -0.25, "HSE06": -0.28, "PBEsol": -0.3}, "shift_from_the_mean_line_of_all_its_sites_eV": {"r²SCAN": -0.12, "HSE06": -0.14, "PBEsol": -0.17}, "agreement_between_methods": "The three methods agree on the sign. They span 0.05 eV, or 18% of their mean size.", "parts_in_r²SCAN_eV": {"initial_state": -0.67, "screening": 0.42}, "alignment_and_images_included_in_r²SCAN_eV": -0.62, "reference_sites_in_r²SCAN": [{"share": 0.33, "neighbours": "6 La at 2.73 Å", "Bader_charge_e": -1.44, "shift_from_the_mean_eV": -0.26}, {"is_this_atom's": true, "share": 0.67, "neighbours": "4 La at 2.37 to 2.45 Å", "Bader_charge_e": -1.36, "shift_from_the_mean_eV": 0.13}]}], "structure_in_r²SCAN": {"shape": "One Al lies 0.83 Å from a 7-fold site of La, with 4 O at 1.78 to 1.83 Å. A 7-fold site of La is empty, 3.17 Å from the Al. Of the host's other atoms, these have drawn together: O–La from 3.68 to 3.06 Å.", "largest_force_eV_per_Å": 0.03, "triplet_above_the_closed_shell_at_this_structure_and_k_point_eV": 4.23, "nearest_and_most_shifted_atoms": {"columns": "atom, x, y and z (Å from the defect's middle), Bader charge (e), and initial-state shift (eV; Al 2p, La 3d and O 1s) from its own site in the perfect crystal, or for one of the defect's own atoms from its reference", "rows": ["Al1 -0.947 0.554 -1.142 +2.45 -0.46", "O2 0.489 -0.261 -1.807 -1.52 -0.51", "O3 -0.964 0.561 0.647 -1.47 -0.67", "O4 -0.986 2.361 -1.369 -1.53 -0.24", "O5 -2.523 -0.341 -1.362 -1.52 -0.21", "O6 0.924 -2.920 0.435 -1.33 -0.64", "O7 2.990 0.672 0.396 -1.33 -0.63", "O8 3.221 -1.845 2.712 -1.42 -0.58", "O9 -1.278 -1.886 2.818 -1.41 -0.52", "O10 1.047 2.103 2.756 -1.41 -0.60", "La11 -2.871 -0.583 1.223 +2.07 -0.33", "La12 -0.921 2.780 1.236 +2.07 -0.33", "O13 0.972 -0.517 4.713 -1.37 -0.22", "O14 -1.138 -2.065 -3.611 -1.40 -0.64", "O15 -3.305 1.868 -3.532 -1.41 -0.54", "O16 1.166 2.047 -3.671 -1.40 -0.59", "La17 -2.975 -2.864 4.197 +2.06 -0.57"]}, "references": {"Al_La(0)": "One Al lies 0.88 Å from a 7-fold site of La, with 4 O at 1.79 to 1.82 Å."}, "primitive_cell_Å": ["3.9352 0.0000 0.0000", "-1.9676 3.4080 0.0000", "0.0000 0.0000 6.1270"], "supercell_matrix": [[2, 4, 0], [2, -2, 0], [-1, -2, -2]], "nearest_image_Å": 13.6}, "run_times": ["r²SCAN relaxation in VASP, with core levels and a triplet's single point, 2 runs (119 to 120 atoms): 2,113 to 2,129 s each on 16 vCPUs (AMD EPYC).", "r²SCAN relaxation of the perfect cell in VASP, with core levels (120 atoms): 1,021 s on 16 vCPUs (AMD EPYC).", "r²SCAN single point in VASP, and its Bader charges in critic2, 3 runs (119 to 120 atoms): 481 to 1,910 s each on 16 vCPUs (AMD EPYC, Intel Xeon).", "r²SCAN single points without a core hole and with each, in VASP, from a semilocal warm-up, 3 runs (119 to 120 atoms): 1,187 to 2,306 s each on 16 vCPUs (AMD EPYC, Intel Xeon).", "HSE06 single point without a core hole, in VASP, from a semilocal warm-up, 3 runs (119 to 120 atoms): 1,363 to 1,659 s each on 16 vCPUs (AMD EPYC, Intel Xeon).", "HSE06 single point with a core hole, in VASP, from a semilocal warm-up, 6 runs (119 to 120 atoms): 1,027 to 2,229 s each on 16 vCPUs (AMD EPYC, Intel Xeon).", "PBEsol single points without a core hole and with each, in VASP, from a semilocal warm-up, 3 runs (119 to 120 atoms): 328 to 1,007 s each on 16 vCPUs (AMD EPYC, Intel Xeon).", "PBEsol single point without a core hole, in VASP, from a semilocal warm-up (120 atoms): 292 s on 16 vCPUs (AMD EPYC)."]}